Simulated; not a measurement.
{"formula": "Na2SmAcTe4", "space_group": "P2/m", "property": "refractive index and optical absorption", "method": {"name": "r²SCAN+rVV10 by independent particles, moved to HSE06's gap, without excitons, local fields, phonons or spin–orbit coupling", "program": "our DFT code", "known_error": "We have no test with 4f electrons held in the core, and in our tests on 54 other crystals with direct gaps over 1.2 eV, it missed the refractive index measured below the gap by 3% on average."}, "notes": ["If p, d or f levels of Te form a band edge, spin–orbit coupling mixes them, which can brighten a weak or forbidden transition, though not one that parity forbids, and can shrink the spread between polarisations. The 4f electrons of Sm are held in the core, so every transition from or to them is missing, and the real crystal can absorb light below these onsets.", "The onsets share the error of HSE06's gap. In our tests on six semiconductors with 4f electrons in the core, HSE06's gap was narrower than the measured one, mostly an edge of absorption, by 0.35 eV on average and by up to 0.6.", "The remaining notes are on the crystal's structure and ground state.", "Sm is calculated as trivalent, with its 4f electrons held in the core, so their moment and levels are left out. Its PAW file is pslibrary's, regenerated with an added f projector that was set by agreement with VASP.", "Sm's empty 4f level may really lie below the conduction band, and narrow the gap.", "The gap in r²SCAN+rVV10 is typically 20 to 30% too narrow, by our tests.", "With spin–orbit coupling a gap in r²SCAN+rVV10 is usually too narrow, so it needn't be nearer the real one than the gap without.", "The ground state's values with spin–orbit coupling are our DFT code's without it, plus the changes that VASP finds in r²SCAN, since our DFT code can't add it with our PAW files that hold 4f electrons in the core."], "caution": "Some of these results are doubtful; see the notes after them.", "values": {"refractive_index_at_long_wavelengths": 2.56, "electronic_permittivity": 6.56, "refractive_index_at_589_nm": 2.88, "refractive_index_at_589_nm_by_polarisation": {"perpendicular to the bc plane": 2.73, "along c": 2.95, "along b": 2.95}, "birefringence_at_long_wavelengths": 0.132, "birefringence_at_589_nm": 0.222, "abbe_number": null, "onset_of_direct_absorption_at_1_per_μm_eV": 2.7, "onset_above_band_gap_eV": 0.7, "onset_of_direct_absorption_at_10_per_μm_eV": 2.82, "direct_absorption_at_589_nm_per_μm": 0.044, "efficiency_of_an_ideal_solar_cell_0.5_μm_thick_by_direct_absorption_percent": 7.9}, "structure": {"cell": {"a": 7.898, "b": 4.605, "c": 7.996, "beta": 109.65}, "sites": [["Na", "1a", 0, 0, 0], ["Na", "1f", 0, 0.5, 0.5], ["Sm", "1e", 0.5, 0.5, 0], ["Ac", "1g", 0.5, 0, 0.5], ["Te", "2m", 0.2576, 0, 0.7648], ["Te", "2n", 0.25, 0.5, 0.2366]], "relaxed_in": "r²SCAN+rVV10", "starting_structure": "a calculated one from the Alexandria database"}, "ground_state": {"method": "r²SCAN+rVV10", "program": "our DFT code", "energy_above_hull_meV_per_atom": 11, "magnetic_order_without_4f_moments": "none"}, "notes_on_the_results": {"notes": ["Every transition is moved up by 0.33 eV, which makes the least direct gap 2.04 eV, as in HSE06. The band gap in HSE06 is 2.01 eV, and without phonons nothing is absorbed between the two.", "The transition across r²SCAN+rVV10's least direct gap, at Γ, is weak: its Kane energy 2|p|²/m is 0.07 eV, as a mean over polarisations. That is summed over the 3 transitions within about 0.03 eV of the lowest. The first transition at that point whose mean Kane energy is 1 eV or more lies 0.81 eV higher.", "Direct absorption that is under 1 per μm, but can still matter in a thick piece, begins at the least direct gap of 2.04 eV.", "Some polarisation reaches 1 per μm at 2.65 eV, and at 2.76 eV all of them do, a spread of 0.11 eV. The first polarisation lies along b and the last perpendicular to the bc plane, 90° apart.", "Up to 9 eV, the mean ε₂, smoothed by 0.1 eV, has peaks of 10 at 3.3 eV and 11 at 5.6 eV.", "Light of 589 nm lies above the direct gap, so the index there is the real part of a complex one, which we haven't tested and which can change fast with the wavelength. The mean index rises by 0.4000 from 656 to 486 nm, for an Abbe number of 4.7, which doesn't count, since the crystal absorbs at or near those wavelengths.", "Sunlight (AM1.5G) offers 14.4 mA/cm² above the band gap of 2.01 eV, of which a film 500 nm thick on a mirror, with no reflection at its front, absorbs 5.1. With only the radiative loss of a perfect absorber with that gap, a film's efficiency would be 7.9%.", "Spin–orbit coupling, which is left out, narrows the least direct gap by an estimated 0.28 eV, and may move the onsets by as much. The absorption at 589 nm could then be much stronger.", "The remaining notes are on the crystal's structure and ground state.", "The ground state's band edges weren't searched for again with spin–orbit coupling, so its gap with that may be too wide."]}, "run_times": {"this_property": ["Our DFT code, HSE06 single point with band energies (8 atoms, 45 k-points, bands at 7 k-points): 3.4 min on 16 vCPUs (AMD EPYC).", "Our DFT code, r²SCAN+rVV10 single point with independent-particle optics, 2 runs (8 atoms, 54 k-points): 28 s (1 k-point for the optics, 34 empty bands) and 6.8 min (65 empty bands, k·p interpolation between the k-points) on 4 vCPUs (AMD EPYC).", "Together these used 84 vCPU-minutes."]}}